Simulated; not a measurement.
{"formula": "BaMgF4", "space_group": "Cmc2_1", "property": "the elastic constants, and the bulk, shear and Young's moduli, in a hybrid", "method": {"name": "small strains in a hybrid, starting from the crystal as relaxed in r²SCANh", "program": "dft", "run_in": "r²SCANh", "as_run": ["The DFT code strained the relaxed crystal in r²SCANh. Its stresses are corrected for a coarse k-mesh by runs of r²SCAN."], "by_quantity": ["bulk modulus: r²SCANh, Hill's mean"], "in_general": "The crystal is strained slightly along each independent direction, in the hybrid that relaxed it and its own magnetic order. Each cell's atoms are relaxed on a coarse k-mesh, and r²SCAN's change of stress on a fine one corrects for that, except in a magnetic or correlated insulator, or where a strain nearly closes r²SCAN's gap. The moduli are Hill's means at 0 K. The DFT code relaxes the crystal and each strained cell's atoms, and gives the stresses. Our own scripts combine them and fit the constants."}, "notes": ["The DFT code strained the relaxed crystal in r²SCANh. Its stresses are corrected for a coarse k-mesh by runs of r²SCAN."], "values": {"bulk_modulus_in_GPa": 62, "shear_modulus_in_GPa": 35, "Young's_modulus_in_GPa": 88}, "structure": {"cell": {"a": 4.117, "b": 14.452, "c": 5.808}, "sites": [["Ba", "4a", 0, 0.148, 0], ["Mg", "4a", 0, 0.4142, 0.0367], ["F", "4a", 0, 0.079, 0.5457], ["F", "4a", 0, 0.304, 0.2336], ["F", "4a", 0, 0.3332, 0.7723], ["F", "4a", 0, 0.4752, 0.3466]], "relaxed_in": "r²SCANh", "starting_structure": "a measured one from the Crystallography Open Database"}, "notes_on_the_results": {"notes": ["Elastic constants in GPa (atoms relaxed under strains of about 1%, x along a and y in the plane of a and b): C₁₁ = 144, C₁₂ = 35.1, C₁₃ = 67.9, C₂₂ = 82.2, C₂₃ = 27.2, C₃₃ = 103, C₄₄ = 25.7, C₅₅ = 57.3, C₆₆ = 33.4.", "A polycrystal, by Hill's mean: bulk modulus 61.8 GPa, shear modulus 34.7 GPa, Young's modulus 87.7 GPa, Poisson's ratio 0.26.", "Held at the hybrid's lattice and not its own, and with its atoms relaxed, r²SCAN gives a bulk modulus of 61.8 GPa and a shear modulus of 34.5 GPa."]}, "run_times": {"this_calculation": ["r²SCAN relaxation in a fixed cell for the elastic constants, 7 runs (12 atoms, 135 k-points): from 19 s (5 steps) to 73 s (6 steps) on 16 vCPUs, summing to 4.3 min.", "r²SCANh relaxation in a fixed cell for the elastic constants, 6 runs (12 atoms, 36 k-points): from 2.2 min to 6.5 min (both of those: 4 steps) on 16 vCPUs, summing to 22 min.", "r²SCAN single point for the elastic constants, 12 runs (12 atoms): from 7 s (36 k-points) to 19 s (135 k-points) on 4 vCPUs (Intel Xeon), summing to 2.5 min.", "Together these used 7.2 vCPU-hours."]}}